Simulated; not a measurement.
{"defect": "a vacancy of O", "place": "0.7 Å into the orthorhombic HfO₂ from interface 1, orthorhombic HfO₂(100) under amorphous SiO₂", "stack": "orthorhombic HfO₂(100) on amorphous SiO₂", "series": ["the O vacancy in a stack of orthorhombic HfO₂(100) on amorphous SiO₂, by its depth at interface 1, orthorhombic HfO₂(100) under amorphous SiO₂"], "model": "The clean cell has 261 atoms and is 11.3 × 11.3 Å in the plane. It repeats 13 Å of orthorhombic HfO₂ and 13 Å of amorphous SiO₂, with no vacuum. The periodic stack has 13 Å of orthorhombic HfO₂(100), at its own lattice, and 13 Å of amorphous SiO₂, with two abrupt interfaces and no hydrogen. The crystal's longest axis is normal to the interfaces, so it is polarised along them, and not across them. The glass was melted and quenched between the crystal's faces, with springs to keep the crystal whole, on the learned potential NEP89, and then annealed on the learned potential PET-MAD, while a restraint kept the layers from polarising along the normal. This one was chosen from 8 that r²SCAN relaxed, by their energies, gaps, built-in fields and odd coordinations. r²SCAN aged it by keeping whichever of 210 local disturbances lowered it, and relaxed its atoms and its period. It is one model of many possible local structures.", "method": "Plane-wave PAW DFT in our DFT code, with waves that fade out about a cutoff of 510 eV and end at 561, the one k-point (¼, ¼, ¼) and 0.01 eV of Gaussian smearing. The meta-GGA r²SCAN and the screened hybrid HSE06 each relaxed all the atoms, at a fixed lattice. The learned potential PET-MAD, which knows no charge, relaxed 34 starts near this site and proposed 4 forms. Rough neutral single points, and then the relaxed states' orbitals, suggested which charges could be stable with the Fermi level between about -0.6 and 6.9 eV on HSE06's scale below. No charge past ±4 was tried, nor past ±2 in a cell that differs from the clean one only by an O atom or an added H. r²SCAN relaxed the likeliest forms, and some that were built by rule, with the charge +2, +1 or 0. In each charge that it held, it also relaxed any new form among the lowest two that another learned potential found from those forms and 32 or more distortions. That search had two rounds, whose starts and forms are counted together, repeats included. The second had more and other distortions, and handed up to twice as many forms to r²SCAN. HSE06 relaxed the lowest of them and further starts, with the charge +2, +1, 0 or −1. Each charge's lowest state was then solved again, in every functional, with a free spin and a search for lower electronic states. A charge counts only if it stays at the defect. Its periodic images are removed by this study's own solution of Komsa and Pasquarello's model, with a Gaussian charge and a fitted dipole between layers of calculated permittivity, lined up at the far atoms. As a check, HSE06 relaxed each state again in a cell of twice the area, without that search. A layer's band edges are calculated apart, in the same functional on a k-mesh, and lined up by the potential at its inner atoms. They are the bulk material's, and lack a thin layer's confinement, though a monolayer's are those of the lone sheet. A crystal's have r²SCAN's shift from spin–orbit coupling, which nothing else has, and a glass's lie in the tails of its bands. No energy has vibrations or temperature.", "known_errors": "Against 10 measured levels of dangling bonds at Si and SiC under SiO₂, HSE06 was 0.58 eV off on average (28% of the gap). That failed our check, as it did no better between like cases than predicting no change. On Si its +1/0 levels were on average 0.31 eV too low (28%), and its 0/−1 levels 0.13 eV too high (12%). On SiC those of a C adatom over a second-layer C, which may not be the measured centre, were 2.01 eV too high (62%). Against 46 measured levels of main-group defects in bulk crystals, placed in the middle of such stacks' channels, HSE06 gave a value for 43, and was 0.13 eV off on average (7% of the gap). That missed our marks, but beat predicting no change between like cases. Against 24 measured levels of transition metals placed likewise, HSE06 was 0.18 eV off on average (13% of the gap). That passed our check. Against 9 measured levels in insulators, which are less surely assigned, HSE06 gave a value for 7, and was 0.54 eV off on average (8% of the insulator's calculated gap), mostly too low. That missed our marks, but beat predicting no change between like cases. Against 36 measured valence offsets at insulators, HSE06 was 0.73 eV off on average (36% of their size), mostly too low. That missed our marks, but beat predicting no change between like cases. HSE06's isotropic hyperfine couplings were a median of 22% from 9 measured ones. That missed our marks, but beat predicting no change between like cases. This stack's HSE06 barrier for holes from orthorhombic HfO₂ into amorphous SiO₂, as a mean over its interfaces, is 0.52 eV (52%) under the median of 2 laboratories' measurements. A 4×4 k-mesh moved r²SCAN's formation energies of seven defects by up to 0.03 eV (about 1%) in a stack on Si that is 12 Å wide, and a Si vacancy's by 0.18 eV (about 5%) in one of 11 Å. The search for forms had one round unless the method says two, and it can miss a lower one, above all in a glass. After one round, a harder search put some charge over 0.1 eV lower in r²SCAN in 18 of 70 random defects, by 0.55 eV on average (19% of those formation energies) and up to 1.3. After two, a third round did so in 8 of 50 others, by 0.47 eV on average (23% of those formation energies) and up to 1.0. A state with fewer than two unpaired electrons had our DFT code's light search for lower electronic states, and its standard one lowered none of 180 such states. In 139 defects, VASP's r²SCAN levels on the same structures differed by 0.02 eV on average (0.8% of the first layer's HSE06 gap).", "conventions": "Edges, levels and orbitals count from each functional's own valence edge of orthorhombic HfO₂, where that layer comes nearest to the defect. A formation energy has the Fermi level there, and exchanges atoms with O₂ molecules. Atoms keep their numbers in the clean stack. The near atoms' places count from the defect's centre, with z across the layers. Each is at its periodic image nearest that, so a bond may cross the cell's edge. An IAO charge is an atom's charge in our DFT code's intrinsic atomic orbitals. A distortion includes any shift of whole layers against each other, which so small a cell can exaggerate.", "the_site_in_the_clean_stack_in_HSE06": {"atoms": [{"atom": "O137", "bonds_angstrom": ["Hf 1.944", "Hf 1.976"], "bond_angles_degrees": [122.2], "iao_charge": -0.74}], "distances_between_its_neighbours_angstrom": [3.43]}, "band_edges_eV": {"HSE06": {"orthorhombic HfO₂": {"valence": 0.0, "conduction": 6.03}, "amorphous SiO₂": {"valence": -0.56, "conduction": 6.91}}, "HISS": {"orthorhombic HfO₂": {"valence": 0.0, "conduction": 6.91}, "amorphous SiO₂": {"valence": -0.61, "conduction": 7.94}}, "TASK": {"orthorhombic HfO₂": {"valence": 0.0, "conduction": 5.81}, "amorphous SiO₂": {"valence": -0.56, "conduction": 7.94}}, "r²SCAN": {"orthorhombic HfO₂": {"valence": 0.0, "conduction": 4.89}, "amorphous SiO₂": {"valence": -0.49, "conduction": 5.87}}, "G₀W₀ from HSE06, in the bulk crystal, on HSE06's scale, with no like correction to the defect's levels": {"known_error": "G₀W₀'s edges aren't shown to be better than the hybrids'. It has no vertex terms or vibrations, its gap of Si is 1.41 eV, or 26% over the 1.12 measured at room temperature, and a start from r²SCAN made seven crystals' gaps 6 to 15% narrower.", "orthorhombic HfO₂": {"valence": -0.82, "conduction": 6.08}}}, "lowest held charges as the Fermi level rises through the gap of orthorhombic HfO₂": {"HSE06": ["+2", "+1", "0"], "HISS": ["+2", "+1", "0"], "TASK": ["+2", "+1", "0"], "r²SCAN": ["+2", "+1", "0"]}, "charge_transition_levels": [{"charges": "+2/+1", "eV": {"HSE06": 4.44, "HISS": 5.06, "TASK": 3.93, "r²SCAN": 3.59}, "against orthorhombic HfO₂": {"in the gap": ["HSE06", "HISS", "TASK", "r²SCAN"]}, "in_HSE06": {"both_charges_can_be_the_lowest": true, "mass_weighted_distortion_angstrom_root_u": 5.7, "note": "The two charges differ in their bonds, so the distortion and any relaxation energy include that rebonding, which may have a barrier.", "from the edges of orthorhombic HfO₂, eV": {"over_valence": 4.44, "under_conduction": 1.59}, "from the edges of amorphous SiO₂, eV": {"over_valence": 5.0, "under_conduction": 2.47}, "at the fixed atoms of charge +2": {"vertical_level_eV": 5.88, "relaxation_energy_eV": 1.45}, "at the fixed atoms of charge +1": {"vertical_level_eV": 2.87, "relaxation_energy_eV": 1.56}, "eV in a cell of twice the area": 4.46}}, {"charges": "+1/0", "eV": {"HSE06": 4.89, "HISS": 5.6, "TASK": 4.51, "r²SCAN": 4.13}, "against orthorhombic HfO₂": {"in the gap": ["HSE06", "HISS", "TASK", "r²SCAN"]}, "in_HSE06": {"both_charges_can_be_the_lowest": true, "mass_weighted_distortion_angstrom_root_u": 4.4, "from the edges of orthorhombic HfO₂, eV": {"over_valence": 4.89, "under_conduction": 1.14}, "from the edges of amorphous SiO₂, eV": {"over_valence": 5.46, "under_conduction": 2.02}, "at the fixed atoms of charge +1": {"vertical_level_eV": 5.99, "relaxation_energy_eV": 1.09}, "at the fixed atoms of charge 0": {"vertical_level_eV": 3.71, "relaxation_energy_eV": 1.18}, "eV in a cell of twice the area": 4.91}}], "U = E(q+1) + E(q−1) − 2E(q), in eV, by q": {"+1": {"HSE06": 0.46, "HISS": 0.54, "TASK": 0.58, "r²SCAN": 0.55}}, "charge_states": [{"charge": "+2", "formation_energy_eV": {"HSE06": -2.8, "HISS": -3.76, "r²SCAN": -0.91}, "in_HSE06": {"net_spin_moment_mu_B": 0, "atoms": [{"atom": "Hf45", "bonds_angstrom": {"O100": 2.029, "O117": 2.047, "O101": 2.052, "O127": 2.081, "O134": 2.117, "O225": 2.155}, "iao_charge": 1.57, "iao_charge_in_the_clean_stack": 1.51}, {"atom": "Hf49", "bonds_angstrom": {"O229": 1.969, "O132": 2.06, "O126": 2.065, "O115": 2.111, "O106": 2.311, "O250": 2.401, "O205": 2.557}, "iao_charge": 1.62, "iao_charge_in_the_clean_stack": 1.63}], "distances_across_the_defect_angstrom": {"Hf45–Hf49": 3.92}, "new_bonds_angstrom": {"Hf49–O106": 2.31, "Hf49–O250": 2.4}, "largest_move_of_a_host_atom_angstrom": {"within 5 Å": 0.89, "beyond": 0.26}, "localised_orbitals": [{"eV": 5.54, "spin": "both", "filling": 0.0, "share_on_the_near_atoms": 0.71, "largest_shares": {"Hf45": 0.35, "O229": 0.08, "O127": 0.07}}], "included_correction_for_periodic_images_eV": 0.16, "near_atoms_angstrom": {"O229": [0.56, 1.13, 1.24], "Hf45": [-1.89, 0.5, -0.93], "Hf49": [1.83, 1.53, -0.21], "O115": [1.97, -0.01, -1.64], "O196": [1.06, -2.3, 0.46], "O100": [-0.56, 0.55, -2.46], "O127": [-1.71, -1.55, -1.23], "Si176": [-0.03, 0.56, 2.65], "O244": [-1.6, 0.3, 2.42], "O126": [0.42, 2.63, -1.23], "O225": [-2.12, 2.01, 0.59], "Si159": [0.42, -2.19, 2.01], "O205": [2.81, -0.55, 0.91], "O135": [-1.06, -2.49, 1.48], "O138": [0.67, -0.88, 2.89], "Hf50": [-0.64, -3.01, -0.49], "O134": [-3.31, -0.05, 0.54], "O117": [-2.47, 2.17, -1.97], "O101": [-3.52, -0.05, -2.05], "O132": [3.49, 2.1, 0.87], "O250": [1.73, 3.79, 0.61], "O106": [3.22, 2.24, -1.91]}}, "change of HSE06's formation energy in a cell of twice the area, eV": -0.04, "higher_forms_without_the_electronic_search": {"r²SCAN": [{"eV_higher": 1.07, "net_spin_moment_mu_B": 0, "new_bonds_angstrom": {"Hf43–O135": 2.34, "Hf49–O106": 2.36, "Hf49–O250": 2.21, "Hf50–O92": 2.54, "O145–Si175": 1.89, "Si154–O196": 1.7}, "broken_bonds_angstrom": {"Hf43–O196": 2.84, "Hf50–O196": 3.87}}]}}, {"charge": "+1", "formation_energy_eV": {"HSE06": 1.64, "HISS": 1.3, "r²SCAN": 2.68}, "in_HSE06": {"net_spin_moment_mu_B": 1, "atoms": [{"atom": "Hf45", "bonds_angstrom": {"O100": 2.043, "O117": 2.087, "O127": 2.118, "O134": 2.145, "O101": 2.189, "O225": 2.191}, "iao_charge": 1.36, "iao_charge_in_the_clean_stack": 1.51}, {"atom": "Hf49", "bonds_angstrom": {"O229": 1.981, "O126": 2.064, "O132": 2.112, "O115": 2.167, "O205": 2.393, "O106": 2.511, "O250": 2.636}, "iao_charge": 1.48, "iao_charge_in_the_clean_stack": 1.63}], "distances_across_the_defect_angstrom": {"Hf45–Hf49": 3.61}, "new_bonds_angstrom": {"Hf49–O106": 2.51}, "largest_move_of_a_host_atom_angstrom": {"within 5 Å": 0.29, "beyond": 0.13}, "hirshfeld_spins": {"Hf45": 0.38, "Hf49": 0.28}, "hyperfine_couplings_MHz": [{"atom": "Hf45", "isotope": "Hf-177", "isotropic": 338.2, "principal_values": [320.7, 322.0, 371.9]}, {"atom": "Hf49", "isotope": "Hf-177", "isotropic": 149.1, "principal_values": [138.9, 141.3, 167.1]}, {"atom": "O229", "isotope": "O-17", "isotropic": -7.8, "principal_values": [-20.0, -1.9, -1.6]}, {"atom": "O115", "isotope": "O-17", "isotropic": -11.7, "principal_values": [-17.1, -9.0, -8.9]}], "localised_orbitals": [{"eV": 3.45, "spin": "up", "filling": 1.0, "share_on_the_near_atoms": 0.89, "largest_shares": {"Hf45": 0.34, "Hf49": 0.21, "O229": 0.08, "O115": 0.05}}, {"eV": 5.65, "spin": "down", "filling": 0.0, "share_on_the_near_atoms": 0.79, "largest_shares": {"Hf45": 0.25, "Hf49": 0.2, "O229": 0.06, "O115": 0.05}}], "included_correction_for_periodic_images_eV": 0.04, "near_atoms_angstrom": {"Hf45": [-1.73, 0.5, -0.89], "Hf49": [1.68, 1.4, -0.14], "O229": [0.82, 1.48, 1.64], "O115": [1.99, -0.04, -1.73], "O196": [1.14, -2.36, 0.49], "O127": [-1.73, -1.58, -1.27], "O100": [-0.6, 0.54, -2.6], "Si176": [0.07, 0.65, 2.79], "O126": [0.37, 2.59, -1.2], "O244": [-1.49, 0.41, 2.45], "O205": [2.79, -0.49, 0.83], "Si159": [0.45, -2.13, 2.01], "O135": [-1.03, -2.38, 1.46], "O225": [-2.1, 2.05, 0.6], "Hf50": [-0.61, -2.98, -0.48], "O138": [0.74, -0.82, 2.87], "O134": [-3.22, -0.05, 0.55], "O117": [-2.44, 2.15, -1.96], "O101": [-3.5, -0.06, -2.05], "O132": [3.43, 2.12, 0.82], "O250": [1.71, 3.93, 0.6], "O106": [3.22, 2.22, -1.95]}}, "change of HSE06's formation energy in a cell of twice the area, eV": -0.01}, {"charge": "0", "formation_energy_eV": {"HSE06": 6.53, "HISS": 6.9, "r²SCAN": 6.81}, "in_HSE06": {"net_spin_moment_mu_B": 0, "atoms": [{"atom": "Hf45", "bonds_angstrom": {"O100": 2.059, "O127": 2.118, "O117": 2.139, "O134": 2.162, "O225": 2.241, "O101": 2.338}, "iao_charge": 1.23, "iao_charge_in_the_clean_stack": 1.51}, {"atom": "Hf49", "bonds_angstrom": {"O229": 1.999, "O126": 2.05, "O115": 2.181, "O132": 2.231, "O205": 2.366, "O106": 2.827}, "iao_charge": 1.32, "iao_charge_in_the_clean_stack": 1.63}], "distances_across_the_defect_angstrom": {"Hf45–Hf49": 3.3}, "largest_move_of_a_host_atom_angstrom": {"within 5 Å": 0.14, "beyond": 0.06}, "localised_orbitals": [{"eV": 4.17, "spin": "both", "filling": 1.0, "share_on_the_near_atoms": 0.88, "largest_shares": {"Hf45": 0.31, "Hf49": 0.28}}], "included_correction_for_periodic_images_eV": 0.0, "near_atoms_angstrom": {"Hf45": [-1.62, 0.47, -0.84], "Hf49": [1.49, 1.25, -0.1], "O229": [0.85, 1.58, 1.77], "O115": [2.03, -0.05, -1.76], "O127": [-1.77, -1.6, -1.27], "O100": [-0.61, 0.54, -2.63], "O196": [1.2, -2.44, 0.54], "O126": [0.39, 2.6, -1.18], "Si176": [0.07, 0.68, 2.83], "O135": [-1.01, -2.34, 1.46], "O205": [2.78, -0.5, 0.84], "O244": [-1.51, 0.45, 2.5], "Si159": [0.47, -2.11, 2.02], "Hf50": [-0.58, -2.93, -0.45], "O225": [-2.1, 2.09, 0.64], "O138": [0.75, -0.8, 2.89], "O134": [-3.2, -0.04, 0.56], "O117": [-2.4, 2.13, -1.93], "O132": [3.34, 2.13, 0.78], "O101": [-3.53, -0.07, -2.08], "O106": [3.3, 2.22, -2.04]}}, "change of HSE06's formation energy in a cell of twice the area, eV": 0.0}], "to_add_to_HSE06's_formation_energies_eV": {"with O from orthorhombic HfO₂ that is in equilibrium with the element Hf": -5.42}, "charges_tried_and_not_held": {"HSE06": {"−1": "an electron lay in the stack's own empty states, wholly or in part"}}, "agreement_of_the_functionals": {"formation_energies_of_one_sign": "3 of 3"}, "run_times": ["r²SCAN relaxation in our DFT code (261 atoms): 95 s on 16 vCPUs (AMD EPYC).", "search of the defect's forms with the learned potential PET-MAD, 2 runs (260 atoms): 170 to 449 s each on 16 vCPUs (AMD EPYC).", "r²SCAN single point with a search for lower states in our DFT code (261 atoms): 261 s on 16 vCPUs (AMD EPYC).", "r²SCAN rough single points on the proposed forms in our DFT code, 2 runs (260 atoms): 97 to 154 s each on 16 vCPUs (AMD EPYC, AMD EPYC 9755).", "r²SCAN relaxation in our DFT code, 7 runs (260 atoms): 13 to 26 s each on one H100.", "relaxations with a learned potential, and not DFT, 6 runs (260 atoms): 4 to 15 s each on one shared H100.", "r²SCAN single point with a search for lower states in our DFT code, 3 runs (260 atoms): 18 to 30 s each on one H100.", "HSE06 relaxation in our DFT code (261 atoms): 481 s on 32 vCPUs (AMD EPYC).", "HSE06 single point with a search for lower states in our DFT code (261 atoms): 63 s on one H200.", "HSE06 relaxation in our DFT code, 7 runs (260 to 521 atoms): 22 to 134 s each on one H100.", "HSE06 single point with a search for lower states in our DFT code, 7 runs (260 atoms): 54 to 109 s each on one H100.", "HISS single point with a search for lower states in our DFT code, 3 runs (260 atoms): 71 to 92 s each on one H100.", "HISS single point with a search for lower states in our DFT code (261 atoms): 75 s on one H200.", "TASK single point with a search for lower states in our DFT code, 3 runs (260 atoms): 18 to 32 s each on one H100.", "TASK single point with a search for lower states in our DFT code (261 atoms): 414 s on 16 vCPUs (AMD EPYC).", "HSE06 relaxation in our DFT code (522 atoms): 42 s on one H200."]}